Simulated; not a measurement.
{"formula": "Ca2LaNbO6", "space_group": "R3", "property": "point defect", "of": {"defect": "O vacancy", "site": ["O", "9b", 0.066, 0.6712, 0.2839]}, "method": {"name": "HSE06 supercell at one k-point, with the atoms held where r²SCAN left them after a search in PBEsol, and corrected for its size", "program": "VASP 6.6.1, with our DFT code for the band gap and the permittivities, and pydefect 0.10.1 for the correction", "known_error": "Seven anion vacancies' levels were 0.5 eV from measured ones on average."}, "notes": ["Charges from +2 to 0 were calculated, in a supercell of 60 atoms whose images lie 10.1 Å apart. There, at one mean-value k-point, away from Γ, VASP relaxed seven defect structures with PBEsol, and then, with r²SCAN, the best at each charge that the defect held. A relaxation stops, often at its first step in the second functional, once it is predicted to gain under 4 meV more in the first or 8 meV in the second, and that gain is counted. One that runs out of steps may have up to 50 meV left. The size correction (after Kumagai and Oba) uses a static permittivity of 21. Of two sites it is on the one that is lowest at a charge of +2, by 0.37 eV in PBEsol. Its other charges were started only there, and on another site its levels may differ.", "In such a compound of Nb, HSE06's gap may be too wide as well as too narrow, and the levels' depths err with it.", "The remaining notes are on the crystal's structure and ground state.", "The crystal lies 60 meV per atom above another structure of this formula, one built by analogy with a form of Ca₂NdNbO₆, in space group Pc.", "In a wide-gap oxide of Ti, V, Nb, Ta, Mo or W, the gap in r²SCAN is typically 0 to 15% below the measured edge of absorption, by our tests."], "caution": "Some of these results are doubtful; see the notes after them.", "values": {"host_band_gap_eV": 5.32, "stable_charges": [2, 1, 0], "further_charges_may_be_stable": true, "transition_levels": [{"charges": "+2/+1", "above_valence_band_eV": 3.55, "below_conduction_band_eV": 1.77}, {"charges": "+1/0", "above_valence_band_eV": 4.2, "below_conduction_band_eV": 1.12}]}, "structure": {"cell": {"a": 5.771, "c": 14.967}, "sites": [["Ca", "3a", 0, 0, 0], ["Ca", "3a", 0, 0, 0.4956], ["La", "3a", 0, 0, 0.2241], ["Nb", "3a", 0, 0, 0.71], ["O", "9b", 0.0163, 0.3926, 0.4383], ["O", "9b", 0.066, 0.6712, 0.2839]], "relaxed_in": "r²SCAN", "starting_structure": "a calculated one from the Alexandria database"}, "ground_state": {"method": "r²SCAN", "program": "our DFT code", "energy_above_hull_meV_per_atom": 60, "magnetic_order": "none"}, "notes_on_the_results": {"notes": ["VASP then ran HSE06 on three of the defect's structures and on the perfect cell, with the atoms held. Those are the states that were stable in r²SCAN or might become so, and the hybrid hasn't tested any other charge. The valence-band top is the perfect cell's highest level, moved by r²SCAN's step from its k-point to the true top, and the gap of 5.3 eV is HSE06's by our DFT code.", "As the Fermi level rises through the gap, the defect's charge goes from +2 to +1, then 0. (+2/+1) lies 3.55 eV above the valence-band top and 1.77 eV below the conduction-band bottom. (+1/0) lies 4.20 eV above the valence-band top and 1.12 eV below the conduction-band bottom. No negative state was found to be stable in the gap.", "Counting from the valence-band top, the study from r²SCAN's energies, in the same gap, has (+2/+1) at 3.50 eV; (+1/0) at 4.20 eV.", "At a charge of +2, its nearest Nb (at first 2.09 Å away) moves about 0.15 Å outwards, its 2 nearest Ca (at first 2.27 to 2.39 Å away) move about 0.25 Å outwards, and its nearest La (at first 2.30 Å away) moves by under 0.05 Å on average. At a charge of +1, with one unpaired electron and 41% of the atoms' spin on one Nb, its nearest Nb (at first 2.09 Å away) moves about 0.05 Å outwards, its 2 nearest Ca (at first 2.27 to 2.39 Å away) move about 0.1 Å outwards, and its nearest La (at first 2.30 Å away) moves by under 0.05 Å on average. At a charge of 0, its nearest Nb (at first 2.09 Å away) moves by under 0.05 Å on average, its 2 nearest Ca (at first 2.27 to 2.39 Å away) move by under 0.05 Å on average, and its nearest La (at first 2.30 Å away) moves about 0.05 Å inwards.", "No run was made at a negative charge, since the search stops where PBEsol shows no level of the defect's own for more electrons, so such a state isn't ruled out."]}, "run_times": {"this_property": ["Our DFT code, r²SCAN single point (10 atoms, 4×4×4 k-mesh): 8 s on 4 vCPUs (AMD EPYC).", "Our DFT code, HSE06 single point with band energies (10 atoms, 50 k-points, bands at 6 k-points): 46 s on 16 vCPUs (AMD EPYC).", "Our DFT code, r²SCAN single point with band energies (10 atoms, 5×5×5 k-mesh, bands at 4 k-points): 9 s on 4 vCPUs (AMD EPYC).", "Our DFT code, r²SCAN DFPT Γ-point phonons, permittivity and Born charges with their ground state (10 atoms, 4×4×4 k-mesh, further k-points of its own for the field's response): 19 s on 16 vCPUs (AMD EPYC).", "pydefect, finite-size charge corrections, 9 runs: 2 to 3 s each on 4 vCPUs, summing to 23 s.", "Its runs, timed or not, include those on the perfect crystal, and the semilocal search for the defect's structures."]}}